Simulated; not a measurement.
{"formula": "CaRhIn", "space_group": "Pnma", "property": "optical response and colour of a metal", "method": {"name": "r²SCAN", "program": "dft", "known_error": "In our tests on 21 metals, its reflectance near 633 nm missed the measured one by 4 percentage points in the median, but by 19 to 28 in copper, TiN and AuAl₂, and in an earlier test by 38 in VN."}, "notes": ["The spectrum is that of independent particles, without local fields or spin–orbit coupling. The free electrons' damping isn't calculated, but taken as 0.1 eV. The transitions between bands are smeared by 0.1 eV, and their lifetimes, which would smooth peaks and dips, are left out.", "A reflectance is a flat surface's at normal incidence, and the colour is that of its mirror reflection in daylight. They and ε are means over polarisations. The film is free-standing and has that mean ε, and the sunlight is AM1.5G. The sphere is far smaller than the wavelength, and a value for a range is a mean over photon energy.", "The lowest plasmon is taken as the first energy at which ε₁ rises through zero with an ε₂ under 2, or under 5 if that zero is sharp. The strongest peak of energy loss can lie far higher. Over 8 eV ε₁ often grazes zero, so the plasmon can be many eV wide, and another zero could have counted. Its energy hasn't been tested against measurement.", "The remaining notes are on the crystal's structure and ground state.", "A crystal with this formula and space group has been made, but this one began from another, predicted structure, and needn't have the same arrangement of atoms."], "caution": "The crystal's structure or ground state is in some doubt; see the notes after the results.", "structure": {"cell": {"a": 7.304, "b": 4.339, "c": 8.254}, "sites": [["Ca", "4c", 0.0246, 0.25, 0.1766], ["Rh", "4c", 0.2786, 0.25, 0.8773], ["In", "4c", 0.1507, 0.25, 0.5669]], "relaxed_in": "r²SCAN", "starting_structure": "a calculated one from the Open Quantum Materials Database"}, "values": {"unscreened_plasma_energy_of_free_electrons_eV": 4.35, "least_unscreened_plasma_energy_over_polarisations_eV": 4.03, "polarisation_of_plasmon_and_onset": "along b", "lowest_plasmon_eV": 10.83, "interband_onset_eV": null, "reflectance_percent": {"450 nm": 55, "550 nm": 59, "633 nm": 62, "650 nm": 63}, "permittivity_at_633_nm": {"ε1": -8.5, "ε2": 17}, "interband_ε2": {"0.5 eV": 59, "0.75 eV": 43, "1 eV": 30, "1.25 eV": 24, "1.5 eV": 22, "2 eV": 16, "3 eV": 9.5, "5 eV": 3.9}, "plasmonic_quality_−ε1/ε2_at_633_nm": 0.51, "colour_CIELAB": {"L*": 81, "a*": 0, "b*": 4, "C*": 4}, "sunlight_absorbed_by_an_opaque_piece_percent": 37, "daylight_through_a_10_nm_film_percent": 29, "width_of_hyperbolic_range_eV": 0.0, "absorption_of_a_small_sphere_in_water_um2_per_um3": {"400 to 700 nm": 21, "700 to 1350 nm": 5.6}, "mean_interband_ε2_from_800_to_2500_nm": 34}, "ground_state": {"method": "r²SCAN", "program": "dft", "energy_above_hull_meV_per_atom": 0, "magnetic_order": "none"}, "notes_on_the_results": {"notes": ["The free electrons' plasma energy is 4.35 eV (4.0 along a, 4.8 along b and 4.2 along c). The plasmon is given for light polarised along b, where the crystal conducts best. That polarisation's ε₁ first rises through zero at 5.72 eV, but with an ε₂ of 3.0 that is too damped to count as a plasmon. With such a loss a zero counts only if its width is under a fifth of its energy, and this one's width is 2.61 eV. The lowest zero that is sharp, or has little loss, is the plasmon at 10.83 eV.", "For light polarised along b, the ε₂ of the transitions between bands is already over 1 at 0.3 eV, the lowest energy that is looked at, so no onset is given. A clear window, in which it stays under 1 just above the plasmon, is looked for only where the plasmon lies under 5 eV.", "At 633 nm, depending on the polarisation, it reflects 59% along a, 69% along b and 59% along c, a contrast of 10 points.", "The absorption of a small sphere of it in water has no strong, clear peak between 0.5 and 5 eV, but rises to 99 μm² per μm³ by 5 eV. The sphere's plasmon needs ε₁ near −3.5 and a small ε₂.", "From 5.36 eV to 6.65 eV, ε₁ is negative for one polarisation and positive for another, and that is the widest of several such stretches. But to count as hyperbolic it has to be larger in size than ε₂ in both, and no such range is 0.05 eV wide. Within that stretch it comes nearest at 6.02 eV, where ε is −0.02 + 4.4i along a, 0.74 + 3.0i along b and −0.78 + 3.3i along c.", "The remaining notes are on the crystal's structure and ground state.", "The crystal's relaxation moved far from the starting structure."]}, "run_times": {"this_property": ["r²SCAN single point with independent-particle optics (12 atoms, 224 k-points, 112-point k-mesh for the optics, 198 bands, k·p interpolation between the k-points): 2.4 min on 4 vCPUs (AMD EPYC)."]}}